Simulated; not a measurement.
{"formula": "AcCr3(BO3)4", "space_group": "R32", "property": "orbital make-up of the electronic states", "method": {"name": "r²SCAN+U (U = 1 eV on Cr), with Löwdin's projections of the states", "program": "our DFT code", "known_error": "In our tests on eleven compounds of Cr to Ni, VASP's U, which acts on other orbitals than our DFT code's, gave the d states 1 to 9 points more of the valence edge, in one made the lowest empty state another band's, and moved the d states' centre up by up to 0.4 eV and the anion's p down by up to 0.6 in the five where those were compared, while another choice of orbitals often changes a share by 10 to 60% of itself."}, "notes": ["Our DFT code projects the states on free atoms' orbitals, made orthogonal by Löwdin's method, and our own script averages over energy, so counts and shares are approximate.", "A shell's centre is the mean energy of the middle 80% of its filled states, over all its element's atoms, and its marks are the means around their 10% and 90% points. Its count includes its share of the bonds, so a formally empty shell has one too.", "What a shell has below the lowest energy that is counted, as in the 2s bands of N, O and F, is left out, so its count can be short.", "Energies are from the valence-band top, and states are counted down to −12 eV. A shell may have gaps between its marks, so its centre is a mean and needn't be a level. Weight in a distant band can pull a mark far out, and the centre too.", "The U lowers the filled states of the shell that it acts on and raises the empty ones, so these figures depend on its size.", "The shares of the highest filled and the lowest empty state are means over any states that are degenerate with them. Those within 0.3 eV can differ, since a flatter band nearby can outweigh that state.", "The rest of the states lies in shells that aren't named, such as most elements' outer s, or in no orbital, as between the atoms. Most metals' empty p shells aren't projected on, so their neighbours' counts and shares take in part of that weight.", "The d shell of Ac is wide enough to take in part of the neighbours' states, so its weight in the filled states can be too high.", "The f shell of Ac is empty in the free atom, so its count is mixed in from other states, and its weight in the filled states depends much on the projection.", "The values leave out spin–orbit coupling.", "The remaining notes are on the crystal's structure and ground state.", "In our tests on oxides, the gap in r²SCAN with a U missed measured ones by 0.5 eV on average, and was about as often too wide as too narrow.", "r²SCAN+U can choose the wrong magnetic order, or give one to a crystal that really has none."], "caution": "The crystal's structure or ground state is in some doubt; see the notes after the results.", "structure": {"cell": {"a": 9.61, "c": 7.658}, "sites": [["Cr", "9d", 0.5578, 0, 0], ["Ac", "3a", 0, 0, 0], ["B", "3b", 0, 0, 0.5], ["B", "9e", 0.4382, 0, 0.5], ["O", "9e", 0.5837, 0, 0.5], ["O", "9e", 0.8553, 0, 0.5], ["O", "18f", 0.0321, 0.223, 0.1929]], "relaxed_in": "r²SCAN+U (U = 1 eV on Cr)", "starting_structure": "a calculated one from the Alexandria database"}, "values": {"filled_shells": {"Cr 3d": {"electrons_per_atom": 4.0, "centre_eV": -2.07, "lower_mark_eV": -5.8, "upper_mark_eV": -0.2}, "Ac 6d": {"electrons_per_atom": 1.0, "centre_eV": -3.82, "lower_mark_eV": -6.5, "upper_mark_eV": -1.3}, "Ac 5f": {"electrons_per_atom": 0.4, "centre_eV": -3.38, "lower_mark_eV": -6.6, "upper_mark_eV": -1.1}, "B 2p": {"electrons_per_atom": 1.0, "centre_eV": -5.21, "lower_mark_eV": -6.4, "upper_mark_eV": -2.7}, "O 2p": {"electrons_per_atom": 4.9, "centre_eV": -3.6, "lower_mark_eV": -6.7, "upper_mark_eV": -1.1}}, "shares_within_0.3_eV_of_the_valence_band_top_percent": {"Cr 3d": 51, "O 2p": 43, "B 2p": 1, "the rest": 3}, "shares_within_0.3_eV_of_the_conduction_band_bottom_percent": {"Cr 3d": 70, "O 2p": 15, "B 2p": 4, "Ac 6d": 1, "the rest": 10}, "shares_of_the_highest_filled_state_percent": {"Cr 3d": 48, "O 2p": 48, "the rest": 3}, "shares_of_the_lowest_empty_state_percent": {"Cr 3d": 74, "O 2p": 9, "Ac 6d": 1, "B 2p": 1, "the rest": 15}, "other_spins_edge_below_the_valence_band_top_eV": 0.2, "other_spins_edge_above_the_conduction_band_bottom_eV": 0.2, "top_and_bottom_have_opposite_spins": false}, "ground_state": {"method": "r²SCAN+U", "program": "our DFT code", "energy_above_hull_meV_per_atom": 23, "magnetic_order": "ferrimagnetic", "kind_of_order_is_decided_in_this_method": false}, "notes_on_the_results": {"notes": ["The remaining notes are on the crystal's structure and ground state.", "The magnetic order is undecided, since the lowest states are too close to rank with confidence.", "The gap depends on the order: in r²SCAN+U and on the same k-points, another state, with a net moment of 9.0 μB per formula unit, has a gap that is 0.32 eV narrower."]}, "run_times": {"this_property": ["Our DFT code, r²SCAN+U single point with density of states (20 atoms, 5×5×5 k-mesh, 10×10×10 k-mesh for the density of states, spin-polarised): 2.2 min on 16 vCPUs (AMD EPYC)."]}}